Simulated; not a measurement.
{"formula": "SnGeTe2", "space_group": "R-3m", "property": "effective masses", "method": {"name": "r²SCAN+rVV10 without spin–orbit coupling or phonons, as the bare bands' conductivity masses, averaged over each edge's carriers at 300 K", "program": "The DFT code and BoltzTraP2 26.3.1"}, "notes": ["A carrier's mass is the harmonic mean over directions.", "The distance to the next band is the least at one k-point, among the states within 0.1 eV of the edge.", "Spin–orbit coupling on its heavy atoms can change the masses markedly.", "Coordinates of k are in the reciprocal axes of the conventional cell.", "The remaining notes are on the crystal's structure and ground state.", "With spin–orbit coupling a gap in r²SCAN+rVV10 is usually too narrow, so it needn't be nearer the real one than the gap without."], "caution": "Some of these results are doubtful; see the notes after them.", "values": {"electron_mass_mₑ": 0.13, "electron_masses_by_direction_mₑ": {"in the ab plane": 0.18, "along c": 0.08}, "electron_density_of_states_mass_mₑ": 0.89, "effective_density_of_conduction_states_at_300_K_per_cm3": 2.1e+19, "conduction_bottom_at": "zone-boundary point k = (0, 0.5, 1)", "distance_to_the_next_conduction_band_eV": 0.0, "hole_mass_mₑ": 0.032, "hole_masses_by_direction_mₑ": {"in the ab plane": 0.027, "along c": 0.055}, "hole_density_of_states_mass_mₑ": 0.06, "effective_density_of_valence_states_at_300_K_per_cm3": 3.6e+17, "valence_top_at": "Γ", "distance_to_the_next_valence_band_eV": 1.76}, "structure": {"cell": {"a": 4.337, "c": 21.304}, "sites": [["Sn", "3a", 0, 0, 0], ["Ge", "3b", 0, 0, 0.5], ["Te", "6c", 0, 0, 0.2443]], "relaxed_in": "r²SCAN+rVV10", "starting_structure": "a calculated one from the Alexandria database"}, "ground_state": {"method": "r²SCAN+rVV10", "program": "dft", "energy_above_hull_meV_per_atom": 36, "magnetic_order": "none"}, "notes_on_the_results": {"notes": ["Spin–orbit coupling may invert these bands, which would make these masses false.", "The interpolation failed our checks on a uniform k-mesh of 500 points, so these masses are from one of 1,323, with any finer points near the band edges.", "The remaining notes are on the crystal's structure and ground state.", "In r²SCAN+rVV10, a gap as narrow as this crystal's is often half the real one, or less."], "on_the_method": {"known_error": "Spin–orbit coupling takes much of this crystal's gap, so these masses can be far off, which our tests don't cover."}}, "run_times": {"this_property": ["r²SCAN+rVV10 single point with band energies, 9 runs (4 atoms, 196 k-points): from 6 s (bands at 58 k-points) to 19 s (bands at 320 k-points) on 4 vCPUs (AMD EPYC), summing to 1.8 min.", "r²SCAN+rVV10 single point with band energies, 3 runs (4 atoms, 196 k-points): from 9 s (bands at 765 k-points) to 11 s (bands at 749 k-points) on 16 vCPUs (AMD EPYC), summing to 30 s.", "BoltzTraP2, band interpolation and Boltzmann transport (4 atoms, 4 bands, 847 irreducible k-points): 43 s on 4 vCPUs (AMD EPYC).", "BoltzTraP2, band interpolation and Boltzmann transport (4 atoms, 4 bands, 2,377 irreducible k-points): 3.5 min on 32 vCPUs (AMD EPYC).", "Together these used 2.2 vCPU-hours."]}}